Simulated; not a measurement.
{"formula": "NiPd3Au2", "space_group": "Cmmm", "property": "band gap", "method": {"name": "HSE06, without phonons or spin–orbit coupling", "program": "dft", "known_error": "In our tests HSE06 closed several narrow gaps, of up to 0.3 eV, and an optical one of 0.75 eV. A zero can also be false where the real crystal has a lower symmetry."}, "notes": ["The remaining notes are on the crystal's structure and ground state.", "r²SCAN can give a metal moments that are too large, or that the real one lacks, and can choose the wrong order."], "structure": {"cell": {"a": 3.979, "b": 11.987, "c": 7.637}, "sites": [["Ni", "4i", 0, 0.1674, 0], ["Pd", "4k", 0, 0, 0.2393], ["Pd", "8n", 0, 0.3288, 0.2284], ["Au", "2b", 0.5, 0, 0], ["Au", "2c", 0.5, 0, 0.5], ["Au", "4j", 0, 0.1672, 0.5]], "relaxed_in": "r²SCAN", "starting_structure": "a calculated one from the Alexandria database"}, "values": {"band_gap_eV": 0.0}, "ground_state": {"method": "r²SCAN", "program": "dft", "energy_above_hull_meV_per_atom": 45, "band_gap_eV": 0.0, "band_gap_with_spin_orbit_eV": 0.0, "magnetic_order": "antiferromagnetic"}, "notes_on_the_results": {"notes": ["HSE06's result is from a start with a U on the d or f orbitals (but none in the result), which ends 21 meV per atom below the usual start, with no atom moved."]}, "run_times": {"this_property": ["HSE06 single point with band energies (24 atoms, 54 k-points, bands at 12 k-points, spin-polarised): 30 min on 32 vCPUs (AMD EPYC).", "HSE06 single point (24 atoms, 54 k-points, spin-polarised): 1.7 min on 32 vCPUs (AMD EPYC).", "HSE06 single point with band energies (24 atoms, 54 k-points, bands at 12 k-points, spin-polarised): 2.2 min on 32 vCPUs (AMD EPYC).", "Together these used 18 vCPU-hours."]}}